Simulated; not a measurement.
{"formula": "SiO2", "space_group": "P3_221", "property": "point defect", "of": {"defect": "F on O's site"}, "method": {"name": "DD-RSH-CAM supercell at one k-point, with the atoms relaxed from where r²SCAN left them after a search in PBEsol, and corrected for its size, with r²SCAN's changes of energy in a larger supercell of 162 atoms", "program": "VASP 6.6.1, with our DFT code for the band gap and the permittivities, and pydefect 0.10.1 for the correction", "known_error": "Seventeen donors' levels were 0.19 eV from measured ones on average, but the six deeper than 0.1 eV were 0.4 off and the worst 1.7; those tests had no larger supercell and no relaxation in the hybrid."}, "notes": ["Charges from +1 to −1 were calculated, in a supercell of 72 atoms whose images lie 9.8 Å apart. There, at one mean-value k-point, away from Γ, VASP relaxed ten defect structures with PBEsol, and then, with r²SCAN, the best at each charge that the defect held. A relaxation stops, often at its first step in the second functional, once it is predicted to gain under 4 meV more in the first or 8 meV in the second, and that gain is counted. One that runs out of steps may have up to 50 meV left. The size correction (after Kumagai and Oba) uses a static permittivity of 4.4 to 4.6 by axis.", "Only the nearest neighbours are listed, so longer bonds may be left out.", "In our tests on nine oxides of Zn, Cd or main-group metals, DD-RSH-CAM's gap was always wider than the measured one, by 0.7 eV on average. So this gap may be too wide, and levels may lie nearer one edge or both than is given.", "The remaining notes are on the crystal's structure and ground state.", "The gap in r²SCAN is typically 20 to 30% too narrow, by our tests."], "structure": {"cell": {"a": 4.923, "c": 5.418}, "sites": [["Si", "3a", 0.4693, 0, "2/3"], ["O", "6c", 0.1448, 0.7315, 0.5483]], "relaxed_in": "r²SCAN", "starting_structure": "a measured one from the Crystallography Open Database"}, "values": {"host_band_gap_eV": 10.94, "stable_charges": [1, -1], "further_charges_may_be_stable": true, "transition_levels": [{"charges": "+1/-1", "above_valence_band_eV": 7.47, "below_conduction_band_eV": 3.48}]}, "ground_state": {"method": "r²SCAN", "program": "our DFT code", "energy_above_hull_meV_per_atom": 0, "magnetic_order": "none"}, "notes_on_the_results": {"notes": ["VASP then relaxed the perfect cell and three of the defect's structures in DD-RSH-CAM, on the same lattice. The perfect cell's atoms moved by up to 0.12 Å, which gained 1.12 eV, and the defect's structures were given the same moves beforehand. The valence-band top is the perfect cell's highest level, moved by r²SCAN's step from its k-point to the true top. The gap of 10.94 eV is DD-RSH-CAM's by our DFT code on r²SCAN's structure, plus the 0.09 eV by which relaxing widened it at the cell's k-point. DD-RSH-CAM's share of exact exchange falls from 100% at short range to 42% at long range, which is the inverse of the crystal's electronic permittivity, and is half way between at 0.3 Å.", "With r²SCAN, VASP also relaxed the states that are stable or nearly so in a larger supercell, of 162 atoms whose images lie 13.8 Å apart, and corrected them likewise. That changed their energies by 0.00 eV at +1, −0.04 eV at 0 and −0.08 eV at −1. DD-RSH-CAM wasn't run in that cell, and its energies at those charges are given the same changes.", "As the Fermi level rises through the gap, the defect's charge goes from +1 to −1. (+1/−1) lies 7.47 eV above the valence-band top and 3.48 eV below the conduction-band bottom. It takes more than one electron at once, but there the charge 0 lies 0.07 eV higher, so near that a negative U isn't shown.", "Counting from the valence-band top, the study from r²SCAN's energies, in HSE06's gap of 7.8 eV, has (+1/−1) at 5.22 eV. That puts (+1/−1) 2.56 eV below HSE06's conduction-band bottom.", "At a charge of +1, it has 2 Si at 1.71 to 1.74 Å, where O had 2 Si at 1.59 Å. At a charge of −1, it has 1 Si at 1.67 Å, where O had 2 Si at 1.59 Å, and lies 1.5 Å off the site.", "The defect's own relaxation in DD-RSH-CAM gained 0.04 eV at +1, 0.14 eV at 0 and 0.18 eV at −1.", "The following capture's numbers are only for information, and aren't settled, since one of its two states isn't counted as stable. At a charge of −1 the defect can capture a hole from the valence-band top, which frees 7.40 eV. The atoms then move, by 12.0 amu^½ Å in mass-weighted distance, and give 3.51 eV to phonons, so the emission peaks at 3.89 eV. Of that relaxation, 0.39 eV is the correction for the cell's size, mostly for the ions' polarisation beyond it. The motion and its forces are only those within the cell. By the forces that set off that motion, the phonons' mean energy is 67 meV, and so the Huang–Rhys factor is 52. That makes the band 1.14 eV wide at half its height in the cold, and 1.23 eV at 300 K. The two states' parabolas cross 1.1 eV up, which is the classical barrier to capture without light. Any error in DD-RSH-CAM's gap passes into these energies. This capture is at the level (0/−1), 7.40 eV above the valence-band top and 3.54 eV below the conduction-band bottom. That isn't among the levels above, since the state at a charge of 0 misses being stable by 0.07 eV where it comes nearest. In that state, with one unpaired electron and 56% of the atoms' spin on one Si, it has 1 Si at 1.56 Å, where O had 2 Si at 1.59 Å, and one Si atom has moved 1.1 Å away from the defect's site."]}, "run_times": {"this_property": ["Our DFT code, r²SCAN DFPT permittivity and Born charges with their ground state (9 atoms, 5×5×5 k-mesh, 5×5×5 k-mesh for the density and further k-points of its own for the field's response): 7 s on 4 vCPUs (AMD EPYC 9R45).", "Our DFT code, RPA@r²SCAN dielectric matrix at one q-point with its ground state (9 atoms, 9 k-points, 1,021 empty bands, 150 eV screening cutoff): 10 s on 16 vCPUs (AMD EPYC).", "Our DFT code, DD-RSH-CAM single point (9 atoms, 4×4×4 k-mesh): 12 s on 16 vCPUs (AMD EPYC).", "Our DFT code, DD-RSH-CAM's screened stand-in single point with band energies (9 atoms, 4×4×4 k-mesh, bands at 3 k-points): 17 s on 16 vCPUs (AMD EPYC).", "Our DFT code, r²SCAN single point (9 atoms, 5×5×5 k-mesh): 3 s on 4 vCPUs (AMD EPYC).", "Our DFT code, HSE06 single point with band energies (9 atoms, 4×4×4 k-mesh, bands at 3 k-points): 11 s on 16 vCPUs (AMD EPYC).", "Our DFT code, r²SCAN single point with band energies (9 atoms, 180 k-points, bands at 4 k-points): 4 s on 4 vCPUs (AMD EPYC).", "Our DFT code, r²SCAN DFPT Γ-point phonons, permittivity and Born charges with their ground state (9 atoms, 5×5×5 k-mesh, 5×5×5 k-mesh for the density and further k-points of its own for the field's response): 11 s on 16 vCPUs (AMD EPYC).", "pydefect, finite-size charge corrections, 14 runs: 1 to 3 s each on 4 vCPUs (AMD EPYC), summing to 30 s.", "Its runs, timed or not, include those on the perfect crystal, and the semilocal search for the defect's structures."]}}